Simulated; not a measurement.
{"formula": "Li3NpTi2Se6", "space_group": "C2/m", "property": "Mössbauer parameters", "of": {"nucleus": "237Np"}, "method": {"name": "r²SCAN", "program": "dft", "known_error": "In our tests its isomer shifts missed 6 measured ones by 6 mm/s on average, of a range of 92."}, "notes": ["The parameters are for atoms at rest. They are calculated with harder PAW data than usual. Velocities are for the γ ray of 59.54 keV. The coupling is eQVzz, for the ground level's tabulated quadrupole moment Q of +3886 mb (Stone, IAEA, INDC(NDS)-0833, 2021).", "The isomer shift is against NpAl₂, from the density at the nucleus by a straight line that is fitted to the measured shifts of 6 sites. So few sites, of which only one is in a metal, make the known error itself unsure. The one of Np(VI) was missed by 16 mm/s when it was left out of the fit. We haven't compared this nucleus's calculated couplings with measured ones.", "Spin–orbit coupling is left out, which can move the gradients at and beside Np. In our tests it moved some heavy elements' by next to nothing, and Bi's in Bi₂Se₃ by over half.", "The gradients are those of the magnetic state, whose order, uneven filling of the orbitals or slight distortion can give a site a gradient or an asymmetry that the structure's symmetry forbids.", "The remaining notes are on the crystal's structure and ground state.", "A partly filled 5f shell has several states in r²SCAN, and a calculation can end in one that is up to 0.1 eV per atom above the lowest, with another gap and another ranking of the magnetic orders.", "The ground state's moments on neptunium are the spins alone, without the orbital moments that spin–orbit coupling brings. The real moments on neptunium, and their order, may be quite different, or they may vanish.", "r²SCAN puts the filled 5f levels of neptunium too high and the empty ones too low, which can close a gap, and then makes its magnetic order unreliable.", "r²SCAN can give a metal moments that are too large, or that the real one lacks, and can choose the wrong order."], "caution": "The crystal's structure or ground state is in some doubt; see the notes after the results.", "structure": {"cell": {"a": 6.729, "b": 11.617, "c": 6.802, "beta": 108.89}, "sites": [["Li", "2a", 0, 0, 0], ["Li", "4g", 0, 0.3353, 0], ["Np", "2d", 0, 0.5, 0.5], ["Ti", "4h", 0, 0.1676, 0.5], ["Se", "4i", 0.223, 0, 0.7425], ["Se", "8j", 0.2352, 0.1781, 0.2582]], "relaxed_in": "r²SCAN", "starting_structure": "a calculated one from the Alexandria database"}, "values": {"sites": {"Np": {"isomer_shift_mm_per_s": 14, "quadrupole_coupling_mm_per_s": null}}}, "ground_state": {"method": "r²SCAN", "program": "dft", "energy_above_hull_meV_per_atom": 39, "magnetic_order": "ferromagnetic", "kind_of_order_is_decided_in_this_method": false}, "notes_on_the_results": {"notes": ["At Np the calculation gives a quadrupole coupling eQVzz of +17.98 mm/s, from Vzz = +9.19 at 58° to its shortest bond (to Se) and η = 0.46, with Vzz in 10²¹ V/m².", "No quadrupole coupling is given as a value, since the f shell may be partly filled, and this calculation can't be relied on for which of its orbitals are filled.", "No hyperfine field is given, since at Np it usually comes mostly from the 5f electrons' orbital moment, which needs spin–orbit coupling.", "The remaining notes are on the crystal's structure and ground state.", "The magnetic order is undecided, since an order that lay near or below parallel spins in rougher runs has no final run on this structure.", "The ground state's bands, in r²SCAN, touch or overlap only slightly, and that functional can close a real gap.", "Spin–orbit coupling takes the ground state's density of states at the Fermi level from 0.19 to 0.30 per eV per atom."]}, "run_times": {"this_property": ["r²SCAN single point with electric field gradients, 2 runs (24 atoms, spin-polarised, 800 eV cutoff): 45 min (196 k-points) and 68 min (384 k-points) on 32 vCPUs (Intel Xeon)."]}}